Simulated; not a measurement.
{"formula": "InAsS3", "space_group": "Pnma", "property": "point defect", "of": {"defect": "interstitial S"}, "method": {"name": "r²SCAN+rVV10 supercell at one k-point, searched from several starting structures in PBEsol, corrected for its size, and set against HSE06's band edges", "program": "VASP 6.6.1, with our DFT code for the band edges and the permittivity, and pydefect 0.10.1 for the correction"}, "notes": ["Charges from +4 to −2 were calculated, in a supercell of 60 atoms whose images lie 9.5 Å apart. There, at one mean-value k-point, away from Γ, VASP relaxed 23 defect structures with PBEsol, and then, with r²SCAN+rVV10, the best at each charge that the defect held. A relaxation stops, often at its first step in the second functional, once it is predicted to gain under 4 meV more in the first or 8 meV in the second, and that gain is counted. One that runs out of steps may have up to 50 meV left. The size correction (after Kumagai and Oba) uses a static permittivity of 12 to 30 by axis.", "Each charge's spin was chosen at a k-point that splits degenerate levels, and in PBEsol unless another came close there, so a higher one may be the true one. Only its likeliest places were calculated, so a lower one may have been missed. Only the nearest neighbours are listed, so longer bonds may be left out.", "The remaining notes are on the crystal's structure and ground state.", "The gap in r²SCAN+rVV10 is typically 20 to 30% too narrow, by our tests."], "caution": "Some of these results are doubtful; see the notes after them.", "structure": {"cell": {"a": 9.501, "b": 3.68, "c": 13.216}, "sites": [["In", "4c", 0.1467, 0.25, 0.0414], ["As", "4c", 0.0479, 0.25, 0.634], ["S", "4c", 0.0011, 0.25, 0.8794], ["S", "4c", 0.1583, 0.25, 0.4807], ["S", "4c", 0.3162, 0.25, 0.2001]], "relaxed_in": "r²SCAN+rVV10", "starting_structure": "a guess, made by putting other elements into another crystal's structure, and relaxing or resizing it with learned potentials"}, "values": {"host_band_gap_eV": 1.66, "stable_charges": [4, 2, 0], "further_charges_may_be_stable": true, "transition_levels": [{"charges": "+4/+2", "above_valence_band_eV": 0.44, "below_conduction_band_eV": 1.22}, {"charges": "+2/0", "above_valence_band_eV": 0.86, "below_conduction_band_eV": 0.8}], "formation_energy_with_fermi_level_at_valence_band_top_eV": {"+4": -1.79, "+3": -1.21, "+2": -0.91, "+1": 0.12, "0": 0.81, "-1": 2.99, "-2": 4.21}, "formation_energy_with_fermi_level_in_mid_gap_eV": 0.75, "growth_for_these_energies": {"favours_the_defect": "most", "chemical_potentials_from_elements_at_0_K_eV": {"S": 0.0}, "in_equilibrium_with": ["the phases into which the crystal would decompose, in its place", "elemental S"]}, "opposite_growth": {"chemical_potentials_from_elements_at_0_K_eV": {"S": -0.21}, "in_equilibrium_with": ["the phases into which the crystal would decompose, in its place", "solid As₂S₃ from the Materials Project", "solid As₄S₄ from the Materials Project"], "adds_to_formation_energy_eV": 0.21}, "capture_of_a_carrier": {"charge_before": 1, "captures": "electron", "zero_phonon_line_eV": 0.97, "relaxation_energy_eV": 0.33, "mean_phonon_energy_meV": 34, "huang_rhys_factor": 9.6, "classical_barrier_to_nonradiative_capture_eV": 0.32, "emission_peak_if_radiative_eV": 0.65, "emission_width_at_300_K_eV": 0.33}}, "ground_state": {"method": "r²SCAN+rVV10", "program": "our DFT code", "energy_above_hull_meV_per_atom": 43, "magnetic_order": "none"}, "notes_on_the_results": {"notes": ["Aligned by the mean electrostatic potential, HSE06's valence-band top lies 0.32 eV below r²SCAN+rVV10's, and its conduction-band bottom 0.24 eV above r²SCAN+rVV10's, whose gap is 1.10 eV with the supercell's settings. Unless it is said below, a deep level stays put while those edges move, so its depth changes by that edge's shift.", "The level (+4/+2) takes more than one electron at once (negative U), and there the charge +3 lies 0.14 eV higher. The level (+2/0) takes more than one electron at once (negative U), and there the charge +1 lies 0.17 eV higher. No negative state was found to be stable in the gap (though the crossing (0/−2) lies only 0.04 eV inside the conduction band).", "At a charge of 0, it has 1 S at 2.03 Å and 1 In at 2.43 Å. At a charge of +2, it has 2 S at 2.02 to 2.07 Å. At a charge of +4, it has 3 S at 1.99 to 2.10 Å.", "At a charge of −2 it or the atoms near it can rearrange, but the best such structure that was found misses being stable by 0.08 eV where it comes nearest: it has 1 As at 2.07 Å, and one S atom has moved 0.8 Å away from it.", "These energies put the crystal 43 meV per atom above its competing phases of other formulas, so it is taken as level with them, which narrows the chemical potentials' range or fixes them.", "At a charge of +1 the defect can capture an electron from the conduction-band bottom, which frees 0.97 eV. The atoms then move, by 2.6 amu^½ Å in mass-weighted distance, and give 0.33 eV to phonons, so the emission peaks at 0.65 eV. Of that relaxation, 0.12 eV is the correction for the cell's size, mostly for the ions' polarisation beyond it. The motion and its forces are only those within the cell. By the forces that set off that motion, the phonons' mean energy is 34 meV, and so the Huang–Rhys factor is 9.6. That makes the band 0.25 eV wide at half its height in the cold, and 0.33 eV at 300 K. The two states' parabolas cross 0.32 eV up, which is the classical barrier to capture without light. Any error in HSE06's gap passes into these energies. This capture is at the level (+1/0), 0.69 eV above the valence-band top and 0.97 eV below the conduction-band bottom. That isn't among the levels above, since the state at a charge of +1 misses being stable by 0.17 eV where it comes nearest. In that state, with one unpaired electron and 66% of the atoms' spin on two S, it has 1 S at 1.98 Å. Stiff modes rule the phonons' mean energy, so the Huang–Rhys factor is a lower bound. In our tests in GaN, this method's emission peaks were 0.15 to 0.9 eV too low.", "At a charge of +2 and 0 at least one starting structure didn't settle, or rearranged the whole cell, and is left out. The search stops at a charge of +4, though the defect has more electrons to lose. So a level may be missing, and the formation energy too high where the Fermi level is low.", "With the Fermi level less than 0.45 eV above the valence-band top its energy is below zero, so it would form until it had pushed the Fermi level back.", "The remaining notes are on the crystal's structure and ground state.", "An estimate puts this formula's other structure higher. It rests on a stored DFT result in our DFT code's r²SCAN, shifted by a fit to the scale of our DFT code's r²SCAN+rVV10. Only the shift depends on a structure that a learned potential relaxed."], "on_the_method": {"known_error": "This sort of defect wasn't checked systematically, but donors' levels deeper than 0.1 eV were 0.4 eV from measured ones on average, and anion vacancies' 0.6 eV; formation energies were 0.5 eV off for Schottky and Frenkel pairs, nearly all in halides, and a like calculation of neutral oxygen vacancies was 0.8 eV off."}}, "run_times": {"this_property": ["Our DFT code, r²SCAN single point, 2 runs (20 atoms): 17 s (20 k-points) and 25 s (84 k-points) on 4 vCPUs (AMD EPYC).", "Our DFT code, r²SCAN single point with band energies (20 atoms, 20 k-points, bands at 68 k-points): 10 s on 16 vCPUs (AMD EPYC).", "Our DFT code, r²SCAN single point with band energies, 3 runs (20 atoms, 20 k-points): from 14 s (bands at 7 k-points) to 28 s (bands at 18 k-points) on 4 vCPUs (AMD EPYC), summing to 58 s.", "Our DFT code, HSE06 single point with band energies (20 atoms, 32 k-points, bands at 3 k-points): 3.2 min on 32 vCPUs (Intel Xeon).", "Our DFT code, r²SCAN single point with band energies (20 atoms, 48 k-points, bands at 4 k-points): 23 s on 4 vCPUs (Intel Xeon).", "Our DFT code, r²SCAN DFPT Γ-point phonons, permittivity and Born charges with their ground state (20 atoms, 60 k-points, further k-points of its own for the field's response): 4.6 min on 16 vCPUs (Intel Xeon).", "pydefect, finite-size charge corrections, 35 runs: 2 to 10 s each on 4 vCPUs, summing to 1.9 min.", "Its runs, timed or not, include those on the perfect crystal, and any on an element, but not those behind its hull of competing phases."]}}